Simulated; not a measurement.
{"formula": "Cd2Ge3O8", "space_group": "C2/m", "property": "electric field gradients and quadrupole couplings", "method": {"name": "r²SCAN", "program": "dft", "known_error": "In our tests on 74 crystals, 83 quadrupole couplings of various elements lay typically 10% from the measured ones, and within 25% four times in five, though small ones can be far off."}, "notes": ["The gradients are for atoms at rest. Vzz is the tensor's principal value of largest size. A coupling is the size of eQVzz/h, for the isotope's tabulated quadrupole moment Q (Stone, IAEA, INDC(NDS)-0833, 2021). A site's number counts its element's sites in the structure's order.", "The remaining notes are on the crystal's structure and ground state.", "The gap of an oxide of Zn, Cd, In or tetravalent Sn in r²SCAN is often half the real one."], "caution": "Some of these results are doubtful; see the notes after them.", "values": {"sites": {"Cd": {"Vzz_1e21_V_per_m2": -6.01, "asymmetry": 0.32}, "Ge1": {"Vzz_1e21_V_per_m2": 4.11, "asymmetry": 0.63, "isotope": "73Ge", "quadrupole_coupling_size_MHz": 19.5, "highest_NQR_line_MHz": 3.14}, "Ge2": {"Vzz_1e21_V_per_m2": 3.84, "asymmetry": 0.81, "isotope": "73Ge", "quadrupole_coupling_size_MHz": 18.2, "highest_NQR_line_MHz": 2.86}, "O1": {"Vzz_1e21_V_per_m2": -4.9, "asymmetry": 0.09, "Vzz_axis": "at 71° to its shortest bond (to Ge)", "isotope": "17O", "quadrupole_coupling_size_MHz": 3.03, "highest_NQR_line_MHz": 0.909}, "O2": {"Vzz_1e21_V_per_m2": -10.0, "asymmetry": 0.53, "Vzz_axis": "at 84° to its shortest bond (to Ge)", "isotope": "17O", "quadrupole_coupling_size_MHz": 6.21, "highest_NQR_line_MHz": 1.77}, "O3": {"Vzz_1e21_V_per_m2": -7.73, "asymmetry": 0.43, "Vzz_axis": "at 88° to its shortest bond (to Ge)", "isotope": "17O", "quadrupole_coupling_size_MHz": 4.79, "highest_NQR_line_MHz": 1.39}}}, "structure": {"cell": {"a": 10.869, "b": 5.842, "c": 4.934, "beta": 109.43}, "sites": [["Cd", "4i", 0.2787, 0, 0.8394], ["Ge", "2a", 0, 0, 0], ["Ge", "4h", 0, 0.2628, 0.5], ["O", "4i", 0.0975, 0, 0.4017], ["O", "4i", 0.395, 0, 0.5476], ["O", "8j", 0.1008, 0.2213, 0.8884]], "relaxed_in": "r²SCAN", "starting_structure": "a calculated one from the Alexandria database"}, "ground_state": {"method": "r²SCAN", "program": "dft", "energy_above_hull_meV_per_atom": 0, "magnetic_order": "none"}, "notes_on_the_results": {"notes": ["By Löwdin's projections, O1's p orbital along the axis of Vzz holds 1.78 electrons, and the two across it 1.63 each on average; O2's p orbital along the axis of Vzz holds 1.87 electrons, and the two across it 1.63 each on average; O3's p orbital along the axis of Vzz holds 1.84 electrons, and the two across it 1.64 each on average. These counts move charge from anions to cations, so they compare only between sites with like neighbours, and to about 0.03 electron. In our tests such counts followed large changes of a gradient, but not always those of about 10%.", "Where the asymmetry is near 1, Vzz's sign and axis say little."]}, "run_times": {"this_property": ["r²SCAN single point with electric field gradients (13 atoms, 270 k-points): 20 s on 4 vCPUs (Intel Xeon).", "r²SCAN single point (13 atoms, 270 k-points): 28 s on 4 vCPUs (Intel Xeon).", "Together these used 3.2 vCPU-minutes."]}}